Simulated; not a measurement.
{"formula": "Gd2O3", "space_group": "C2/m", "property": "Bader charges", "method": {"name": "r²SCAN, with Bader's analysis of the density", "program": "our DFT code", "known_error": "In our tests on over 100 crystals, our DFT code's and VASP's mean charges of an element differed by 0.01 e in the median, and by about 0.3 e at most, in perchlorates, where our DFT code's match a calculation with all the electrons."}, "notes": ["Sites are numbered by element in the order of the structure's list, and are given only where an element's atoms differ by 0.05 e or more.", "A Bader charge is not an oxidation state: in a salt it's usually smaller, and in an alloy it also counts how the atoms share the space.", "Our own script averages the atoms' charges, and gives any maximum of the density on a bond between two like atoms of a non-metal or metalloid to those atoms.", "The remaining notes are on the crystal's structure and ground state.", "A real form can lie above another if it is made at high pressure or temperature. DFT can also misrank two forms, as r²SCAN puts rutile above anatase, and hcp Co above bcc.", "The gap in r²SCAN is typically 20 to 30% too narrow, by our tests.", "r²SCAN can choose the wrong magnetic order, or give one to a crystal that really has none."], "caution": "The crystal's structure or ground state is in some doubt; see the notes after the results.", "structure": {"cell": {"a": 14.129, "b": 3.563, "c": 8.756, "beta": 100.1}, "sites": [["Gd", "4i", 0.1349, 0, 0.4883], ["Gd", "4i", 0.1905, 0, 0.1376], ["Gd", "4i", 0.4669, 0, 0.187], ["O", "2a", 0, 0, 0], ["O", "4i", 0.0281, 0, 0.6565], ["O", "4i", 0.2952, 0, 0.3756], ["O", "4i", 0.3249, 0, 0.029], ["O", "4i", 0.3719, 0, 0.7166]], "relaxed_in": "r²SCAN", "starting_structure": "a calculated one from the Materials Project"}, "values": {"mean_charges_e": {"Gd": 2.11, "O": -1.41}, "charges_of_unlike_sites_e": {"O1": -1.45, "O2": -1.4, "O3": -1.4, "O4": -1.39, "O5": -1.42}, "mean_basin_volumes_Å3": {"Gd": 14.6, "O": 14.3}}, "ground_state": {"method": "r²SCAN", "program": "our DFT code", "energy_above_hull_meV_per_atom": 21, "magnetic_order": "antiferromagnetic"}, "notes_on_the_results": {"notes": ["The remaining notes are on the crystal's structure and ground state.", "The crystal lies 21 meV per atom above another structure of this formula, a measured one (COD 4004084) in space group Ia-3."]}, "run_times": {"this_property": ["Our DFT code, r²SCAN single point with Bader charges (30 atoms, 120 k-points, spin-polarised): 2.8 min on 16 vCPUs (Intel Xeon)."]}}